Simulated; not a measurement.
{"material": "amorphous Al₇₂Sr₂₈ oxide", "nominal_atomic_percent": {"Al": 30.51, "O": 57.63, "Sr": 11.86}, "how_its_cells_were_made": "The learned potential PET-MAD-S 1.6 cooled 6 melts of about 98 atoms (starting temperature 3400 to 4000 K) at 74 to 89 K/ps, with its pressure corrected to DFT's, to 45% of their starting temperature, and then to 300 K in a few ps. VASP, in r²SCAN+rVV10 without spin, then relaxed each glass's atoms and volume at 0 K. Springs kept the hot anions from pairing. So fast a quench leaves more disorder than a real glass has, and the composition may really crystallise or unmix.", "cells": 6, "density": {"method": "The volume that VASP's r²SCAN+rVV10 gave after the learned potential's quench.", "known_error": "It was 4% from the measured density (root mean square) in 45 oxide glasses and dense films.", "g_per_cm3": 3.49}, "thermal_conductivity": {"method": "Calculated by the harmonic theory of Allen and Feldman, in r²SCAN+rVV10 without spin, by our plane-wave PAW DFT code. That relaxed each cell's atoms again at its volume, to 0.003 eV/Å, and found its force constants by perturbation theory, at 500 eV and Γ. They were interpolated to 4×4×4 wavevectors, with the long-ranged forces of the Born charges. A mode's diffusivity sums its couplings to the others by the heat flux, and we gave that sum's delta function a Gaussian's standard deviation of 1.3 meV, which is four spacings of the lower half of the modes. The modes have Bose–Einstein statistics, and the structure is frozen at every temperature. Anharmonicity, the long free paths of sound waves, any electrons' heat and a film's interfaces are left out.", "known_error": "It usually reads low, and it failed its check on films. For about 55 bulk oxide glasses at room temperature, it gave a median 0.8 of the measured value, and 0.65 to 1.1 for eight in ten. About a quarter of those were measured as diffusivities, which we multiplied by our own heat capacities. For 19 oxide and nitride films the median was 0.8 too, but that range was 0.5 to 1.6, and it predicted the changes between one laboratory's films no better than assuming none. In–Zn and In–Ga–Zn oxides read 0.45 to 0.75, and no oxide of Hf or Zr could be checked. Other temperatures are nearly unchecked, and the cold values can be much lower still, as Si₃N₄'s was at 100 K.", "numerical_tests": "In tests on three to fourteen oxide cells each, other k-points, a higher cutoff or HSE06 moved the value at 300 K by under 2%. Twice the atoms moved Al₂O₃'s by 2%, and SiO₂'s by −1 ± 8%. VASP's force constants, with our own sum, agreed within 3% in two cells.", "cautions": ["Some of these results are doubtful; see the notes after them."], "at_300_k_w_per_m_k": 0.929, "its_standard_error_over_the_cells": 0.01, "by_cell_at_300_k_w_per_m_k": {"1": 0.923, "2": 0.907, "3": 0.938, "4": 0.889, "5": 0.935, "6": 0.982}, "thermal_diffusivity_at_300_k_mm2_per_s": 0.428, "by_temperature_w_per_m_k": {"100 K": 0.435, "150 K": 0.623, "200 K": 0.759, "250 K": 0.857, "300 K": 0.929, "400 K": 1.02, "500 K": 1.07, "600 K": 1.11}, "notes_on_the_results": {"cautions": ["In cell 1, some interpolated modes away from Γ are imaginary, and are left out."]}}, "minimum_thermal_conductivity": {"method": "Cahill and Pohl's formula, for comparison, with the speeds of sound from Voigt's averages of VASP's r²SCAN+rVV10 elastic constants. For those a learned potential proposed how the ions follow a strain.", "known_error": "For about 75 oxides and nitrides, the value at 300 K was a median 1.0 times the measured one, and 0.7 to 1.6 for eight in ten. Such cells' Young's moduli average about a fifth under the measured ones, so the speeds are probably a tenth low.", "longitudinal_and_transverse_speeds_km_per_s": [6.01, 3.27], "at_300_k_w_per_m_k": 1.1, "at_high_temperature_w_per_m_k": 1.2}, "thermodynamics": {"method": "Our harmonic sums over the same r²SCAN+rVV10 modes of our DFT code, at constant volume.", "known_error": "They weren't checked against measurements. They leave out anharmonicity, expansion, the glass transition and the configurational entropy.", "heat_capacity_j_per_g_k": {"100 K": 0.236, "150 K": 0.363, "200 K": 0.469, "250 K": 0.554, "300 K": 0.62, "400 K": 0.711, "500 K": 0.766, "600 K": 0.801}, "vibrational_entropy_at_300_k_j_per_k_and_mole_of_atoms": 17.2, "zero_point_energy_mev_per_atom": 80.6}, "vibrations": {"method": "Our sums over the same harmonic r²SCAN+rVV10 modes and Allen–Feldman diffusivities of our DFT code, with the cells pooled. A participation ratio is 1 where all atoms share a mode's energy equally.", "known_error": "They weren't checked against measurements. In four cells of various glasses, VASP's wavenumbers agreed within about 5 cm⁻¹ (root mean square). So small a cell describes the lowest band poorly, and overstates a localised mode's participation ratio.", "columns": ["per cent of the modes", "their mean diffusivity in mm²/s", "per cent of the conductivity at 300 K", "their mean participation ratio at Γ", "per cent of the infrared intensity at Γ, by the Born charges of every cell"], "by_wavenumber_per_cm": {"0 to 100": [7.2, 0.654, 15.8, 0.15, 1.4], "100 to 200": [15.6, 0.508, 25.6, 0.33, 4.6], "200 to 300": [14.5, 0.472, 20.5, 0.49, 4.7], "300 to 400": [14.0, 0.449, 16.9, 0.46, 9.9], "400 to 500": [10.6, 0.352, 8.8, 0.42, 9.2], "500 to 600": [8.7, 0.262, 4.4, 0.32, 10.9], "600 to 700": [9.5, 0.255, 3.9, 0.3, 17.6], "700 to 800": [8.2, 0.191, 2.0, 0.21, 20.0], "800 to 900": [8.1, 0.206, 1.6, 0.18, 16.4], "900 to 1000": [3.4, 0.179, 0.5, 0.09, 5.2], "1000 to 1100": [0.1, 0.07, 0.0, 0.02, 0.1]}}, "dielectric_response": {"method": "Perturbation theory in r²SCAN+rVV10 by our DFT code, on a shifted 2×2×2 mesh, with the ions' part from the harmonic modes at Γ. One soft mode can dominate that part in a cell, so these are medians over every cell.", "known_error": "These weren't themselves checked against measurements. In 356 oxide cells both constants were a median 2% above those of a method in VASP, whose static constant erred by about 25% against measured oxides. That one was 1.6 to 1.8 times too high for five of nine films with much La or Zr, and only 0.4 to 0.6 of the four highest measured constants, those of Nb₂O₅, SrTa₂O₆, LaLuO₃ and a bismuth borate.", "electronic_dielectric_constant": 2.82, "static_dielectric_constant": 9.86, "mean_born_charges_e": {"Al": 2.58, "O": -1.87, "Sr": 2.43}}, "run_times": ["r²SCAN+rVV10 relaxation, perturbation theory with a field and Allen–Feldman sums in our DFT code, 6 runs (97 to 99 atoms): 376 to 444 s each on 16 vCPUs (AMD EPYC, Intel Xeon)."]}